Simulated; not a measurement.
{"formula": "LaP", "space_group": "Fm-3m", "property": "core-level shift in X-ray photoemission", "of": {"line": "P 2p", "reference": "CoP, in space group 62"}, "method": {"name": "r²SCAN without spin–orbit coupling, with a core electron taken out of one atom in a supercell of 32 atoms, and the valence electrons relaxed (ΔSCF). Our own script subtracts the reference crystal's result", "program": "VASP 6.6.1", "known_error": "In our tests on 43 lines of metals it missed the measured shifts by 0.3 eV on average, and Pd's and Pt's in intermetallics were about 0.6 too high."}, "notes": ["A positive shift is a higher binding energy than the reference's. The initial-state part is from the level's depth in the ground state, and the screening part is positive where the hole is screened less well than in the reference. Satellites, vibrations and surfaces are left out.", "The level's depth is from the crystal's own cell, and the screening part from two runs of the supercell with the same settings, with the hole and without. There the hole's atom is a species of its own, and the others may have softer PAW files.", "The reference was calculated at its measured structure."], "caution": "Some of these results are doubtful; see the notes after them.", "values": {"binding_energy_from_the_fermi_level_eV": 126.35, "binding_energy_shift_eV": -3.15, "initial_state_part_eV": -3.28, "screening_part_eV": 0.13, "counted_from": "the Fermi level", "reference_counted_from": "the Fermi level"}, "structure": {"cell": {"a": 6.05}, "sites": [["La", "4a", 0, 0, 0], ["P", "4b", 0.5, 0.5, 0.5]], "relaxed_in": "r²SCAN+rVV10", "starting_structure": "a measured one from the Crystallography Open Database"}, "ground_state": {"method": "r²SCAN+rVV10", "program": "our DFT code", "energy_above_hull_meV_per_atom": 0, "magnetic_order": "none"}, "notes_on_the_results": {"notes": ["The crystal has too few states at the Fermi level to take the hole's electron, so the supercell is left charged, with no correction for that. The energies may be too low by 0.1 to 0.3 eV.", "The remaining notes are on the crystal's structure and ground state.", "The ground state's bands, in r²SCAN+rVV10, touch or overlap only slightly, and that functional can close a real gap."]}, "run_times": {"this_property": ["VASP, r²SCAN ground state with its core levels, 2 runs: 58 s (2 atoms, 16×16×16 k-mesh) and 2.0 min (8 atoms, 924 k-points) on 16 vCPUs (AMD EPYC).", "VASP, r²SCAN ΔSCF core-level binding energy from a ground state and a core-hole run, 3 runs (3×3×3 k-mesh): from 2.2 min (32 atoms) to 20 min (64 atoms) on 16 vCPUs (Intel Xeon), summing to 26 min.", "Together these used 7.6 vCPU-hours.", "Its runs, timed or not, include those on its reference."]}}